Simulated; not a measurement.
{"material": "amorphous Si₈₄Ba₆Al₅B₅ oxynitride with 22% N", "nominal_atomic_percent": {"Al": 1.85, "B": 1.85, "Ba": 2.22, "N": 13.86, "O": 49.14, "Si": 31.08}, "how_its_cells_were_made": "The learned potential PET-MAD-S 1.6 cooled 6 melts of about 99 atoms (starting temperature 4300 to 4500 K) at 120 K/ps, with its pressure corrected to DFT's, to 45% of their starting temperature, and then to 300 K in a few ps. VASP, in r²SCAN+rVV10 without spin, then relaxed each glass's atoms and volume at 0 K. Springs kept the hot anions from pairing. So fast a quench leaves more disorder than a real glass has, and the composition may really crystallise or unmix.", "cell": "Number 6 of 6. One cell's values scatter about the glass's.", "atoms_in_the_cell": {"Al": 2, "B": 1, "Ba": 2, "N": 13, "O": 47, "Si": 30}, "structure": {"method": "A learned potential's quench, last relaxed in r²SCAN+rVV10 by our DFT code.", "cubic_cell_side_angstrom": 11.021, "positions_angstrom": {"Al": [[3.36, 2.28, 4.91], [10.69, 1.45, 0.82]], "B": [[6.57, 3.21, 9.29]], "Ba": [[4.16, 5.77, 1.13], [8.06, 8.68, 0.77]], "N": [[7.01, 1.94, 5.98], [1.36, 0.92, 7.01], [7.5, 4.25, 9.76], [5.7, 8.83, 10.32], [5.34, 4.44, 5.99], [2.09, 4.76, 10.1], [3.67, 11.0, 8.38], [0.07, 1.21, 2.62], [7.13, 4.07, 3.99], [2.56, 9.32, 6.54], [2.65, 1.93, 9.42], [4.98, 10.72, 6.07], [1.03, 7.31, 5.61]], "O": [[2.58, 1.2, 3.88], [8.98, 8.64, 5.08], [6.47, 0.09, 3.91], [9.18, 1.54, 4.51], [6.3, 6.57, 8.84], [1.85, 10.23, 2.27], [10.44, 8.78, 9.66], [0.83, 10.52, 4.66], [8.1, 6.72, 3.47], [10.82, 9.67, 6.78], [3.63, 2.44, 6.81], [0.8, 4.81, 6.34], [2.8, 3.89, 4.75], [2.1, 6.93, 7.99], [6.77, 6.28, 0.46], [8.44, 10.82, 6.36], [0.4, 2.95, 8.69], [3.68, 6.77, 5.82], [7.23, 3.4, 1.32], [10.51, 6.62, 7.92], [3.74, 8.61, 1.19], [5.53, 3.25, 8.44], [6.48, 8.55, 3.29], [10.5, 0.38, 8.88], [9.28, 2.27, 0.2], [0.94, 2.48, 0.26], [8.7, 6.86, 9.81], [5.09, 2.15, 4.6], [9.51, 3.42, 2.72], [1.1, 5.45, 3.69], [1.6, 10.34, 10.06], [10.36, 10.76, 0.34], [6.84, 2.06, 10.02], [9.7, 6.12, 5.47], [0.29, 3.06, 4.6], [4.12, 9.66, 3.51], [3.91, 10.97, 0.1], [9.71, 2.01, 7.01], [4.7, 8.46, 7.8], [3.54, 4.9, 7.86], [2.26, 7.73, 3.11], [5.24, 6.18, 3.7], [3.92, 6.76, 9.74], [8.7, 8.54, 7.71], [10.59, 7.51, 3.34], [5.85, 10.22, 1.56], [6.38, 6.99, 5.6]], "Si": [[5.9, 0.75, 5.32], [11.0, 10.3, 9.97], [1.03, 7.06, 3.92], [7.28, 5.95, 10.0], [9.25, 9.44, 6.48], [5.04, 6.03, 5.41], [11.02, 6.21, 6.45], [2.93, 0.27, 9.89], [7.92, 2.96, 10.89], [10.32, 2.28, 3.62], [1.51, 3.17, 9.94], [2.84, 1.36, 7.82], [4.53, 3.81, 7.34], [1.2, 10.34, 6.24], [8.62, 1.37, 6.01], [9.35, 7.25, 4.37], [2.95, 9.09, 2.53], [7.94, 3.63, 2.72], [9.62, 7.69, 8.75], [2.45, 7.61, 6.54], [1.26, 4.31, 4.85], [6.29, 3.28, 5.13], [5.18, 7.74, 9.18], [4.81, 9.65, 0.39], [1.33, 0.34, 3.34], [6.6, 7.11, 3.98], [11.0, 1.6, 7.91], [2.78, 5.79, 8.99], [4.11, 9.88, 7.18], [5.67, 9.95, 3.15]]}}, "density": {"method": "The volume that VASP's r²SCAN+rVV10 gave after the learned potential's quench.", "known_error": "It was 4% from the measured density (root mean square) in 45 oxide glasses and dense films.", "g_per_cm3": 2.62}, "thermal_conductivity": {"method": "Calculated by the harmonic theory of Allen and Feldman, in r²SCAN+rVV10 without spin, by our plane-wave PAW DFT code. That relaxed the cell's atoms again at its volume, to 0.003 eV/Å, and found its force constants by perturbation theory, at 500 eV and Γ. They were interpolated to 4×4×4 wavevectors, with the long-ranged forces of the Born charges. A mode's diffusivity sums its couplings to the others by the heat flux, and we gave that sum's delta function a Gaussian's standard deviation of 1.6 meV, which is four spacings of the lower half of the modes. The modes have Bose–Einstein statistics, and the structure is frozen at every temperature. Anharmonicity, the long free paths of sound waves, any electrons' heat and a film's interfaces are left out.", "known_error": "It usually reads low, and it failed its check on films. For about 55 bulk oxide glasses at room temperature, it gave a median 0.8 of the measured value, and 0.65 to 1.1 for eight in ten. About a quarter of those were measured as diffusivities, which we multiplied by our own heat capacities. For 19 oxide and nitride films the median was 0.8 too, but that range was 0.5 to 1.6, and it predicted the changes between one laboratory's films no better than assuming none. In–Zn and In–Ga–Zn oxides read 0.45 to 0.75, and no oxide of Hf or Zr could be checked. Other temperatures are nearly unchecked, and the cold values can be much lower still, as Si₃N₄'s was at 100 K.", "at_300_k_w_per_m_k": 0.835, "along_x_y_and_z_at_300_k_w_per_m_k": [0.868, 0.947, 0.689], "by_temperature_w_per_m_k": {"100 K": 0.367, "150 K": 0.542, "200 K": 0.669, "250 K": 0.763, "300 K": 0.835, "400 K": 0.933, "500 K": 0.995, "600 K": 1.03}}, "dielectric_response": {"method": "Perturbation theory in r²SCAN+rVV10 by our DFT code, on a shifted 2×2×2 mesh, with the ions' part from the harmonic modes at Γ. One soft mode can dominate that part in a cell.", "known_error": "These weren't themselves checked against measurements. In 356 oxide cells both constants were a median 2% above those of a method in VASP, whose static constant erred by about 25% against measured oxides. That one was 1.6 to 1.8 times too high for five of nine films with much La or Zr, and only 0.4 to 0.6 of the four highest measured constants, those of Nb₂O₅, SrTa₂O₆, LaLuO₃ and a bismuth borate.", "electronic_dielectric_constant": 2.55, "static_dielectric_constant": 5.56, "mean_born_charges_e": {"Al": 2.8, "B": 1.95, "Ba": 2.56, "N": -2.02, "O": -1.71, "Si": 3.13}}, "run_times": ["r²SCAN+rVV10 relaxation, perturbation theory with a field and Allen–Feldman sums in our DFT code (95 atoms): 328 s on 16 vCPUs (AMD EPYC)."]}